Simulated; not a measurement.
{"formula": "La2Ru3Si", "space_group": "R-3m", "property": "orbital make-up of the electronic states", "method": {"name": "r²SCAN, with Löwdin's projections of the states", "program": "our DFT code", "known_error": "In our tests on 61 crystals, our DFT code and VASP agreed within 0.05 eV on a centre and 1 point on a share nine times in ten, but another choice of orbitals often changes a share by 10 to 60% of itself, and typically moves a centre by 0.1 eV, or by 0.3 for an early metal's d and 0.7 for a metal's p."}, "notes": ["Our DFT code projects the states on free atoms' orbitals, made orthogonal by Löwdin's method, and our own script averages over energy, so counts and shares are approximate.", "A shell's centre is the mean energy of the middle 80% of its filled states, over all its element's atoms, and its marks are the means around their 10% and 90% points. Its count includes its share of the bonds, so a formally empty shell has one too.", "Energies are from the Fermi level, and states are counted down to −12 eV, or −17 for La 5d and Si 3p. A shell may have gaps between its marks, so its centre is a mean and needn't be a level. Weight in a distant band can pull a mark far out, and the centre too.", "Densities of states are of both spins, and are converged to about 5%, except beside narrow peaks and in dips. Those at the Fermi level are averaged over about 0.1 eV, so beside a steep edge they take in its tail.", "The rest of the states lies in shells that aren't named, such as most elements' outer s, or in no orbital, as between the atoms. Most metals' empty p shells aren't projected on, so their neighbours' counts and shares take in part of that weight.", "The d shell of La is wide enough to take in part of the neighbours' states, so its weight in the filled states and at the Fermi level can be too high.", "The f shell of La is empty in the free atom, so its count is mixed in from other states, and its weight in the filled states and at the Fermi level depends much on the projection."], "structure": {"cell": {"a": 5.706, "c": 11.772}, "sites": [["La", "6c", 0, 0, 0.3666], ["Ru", "9d", 0.5, 0, 0.5], ["Si", "3a", 0, 0, 0]], "relaxed_in": "r²SCAN", "starting_structure": "a calculated one from the Alexandria database"}, "values": {"filled_shells": {"La 5d": {"electrons_per_atom": 2.3, "centre_eV": -2.45, "lower_mark_eV": -6.0, "upper_mark_eV": -0.7}, "La 4f": {"electrons_per_atom": 0.3, "centre_eV": -1.48, "lower_mark_eV": -3.3, "upper_mark_eV": -0.3}, "Ru 4d": {"electrons_per_atom": 7.4, "centre_eV": -1.88, "lower_mark_eV": -3.8, "upper_mark_eV": -0.4}, "Si 3p": {"electrons_per_atom": 2.7, "centre_eV": -3.36, "lower_mark_eV": -4.9, "upper_mark_eV": -1.2}}, "states_at_the_fermi_level_per_eV_per_atom": 0.67, "mean_states_per_eV_per_atom_in_ranges_from_the_fermi_level": {"−1.5 to 0 eV": 1.32, "−0.3 to 0 eV": 0.77, "0 to 0.3 eV": 0.67, "0 to 1.5 eV": 0.57}, "shares_at_the_fermi_level_percent": {"Ru 4d": 77, "La 5d": 9, "Si 3p": 5, "La 4f": 3, "the rest": 6}, "states_at_the_fermi_level_per_eV_per_atom_of_its_element": {"La 5d": 0.18, "La 4f": 0.067, "Ru 4d": 1.02, "Si 3p": 0.2}}, "ground_state": {"method": "r²SCAN", "program": "our DFT code", "energy_above_hull_meV_per_atom": 76, "magnetic_order": "none"}, "notes_on_the_results": {"notes": ["Within 1.5 eV of the Fermi level the density of states, per eV and atom and averaged over about 0.1 eV, is highest (1.65) at −0.40 eV. Within 1.5 eV of the Fermi level it is lowest (0.43) at +0.55 eV."]}, "run_times": {"this_property": ["Our DFT code, r²SCAN single point with density of states (6 atoms, 8×8×8 k-mesh, 15×15×15 k-mesh for the density of states): 11 s on 16 vCPUs (AMD EPYC)."]}}